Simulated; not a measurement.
{"formula": "Ta3Ru2Pt", "space_group": "Pmma", "property": "electric field gradients and quadrupole couplings", "method": {"name": "r²SCAN", "program": "dft", "known_error": "These runs use's own PAW data, which differ from the ground state's."}, "notes": ["The gradients are for atoms at rest. Vzz is the tensor's principal value of largest size. A coupling is the size of eQVzz/h, for the isotope's tabulated quadrupole moment Q (Stone, IAEA, INDC(NDS)-0833, 2021). A site's number counts its element's sites in the structure's order.", "Spin–orbit coupling is left out, which can move the gradients at and beside Ta and Pt. In our tests it moved some heavy elements' by next to nothing, and Bi's in Bi₂Se₃ by over half.", "We haven't compared a gradient at Pt with measurement, so the known error doesn't cover it."], "caution": "Some of these results are doubtful; see the notes after them.", "values": {"sites": {"Ta1": {"Vzz_1e21_V_per_m2": -5.14, "asymmetry": 0.49, "isotope": "181Ta", "quadrupole_coupling_size_MHz": 394, "highest_NQR_line_MHz": 82.3}, "Ta2": {"Vzz_1e21_V_per_m2": -1.24, "asymmetry": 0.11, "isotope": "181Ta", "quadrupole_coupling_size_MHz": 95.1, "highest_NQR_line_MHz": 20.3}, "Ru": {"Vzz_1e21_V_per_m2": 2.95, "asymmetry": 0.66, "isotope": "101Ru", "quadrupole_coupling_size_MHz": 32.8, "highest_NQR_line_MHz": 9.19}, "Pt": {"Vzz_1e21_V_per_m2": 19.5, "asymmetry": 0.19, "Vzz_axis": "along b (towards a neighbouring Pt)"}}}, "structure": {"cell": {"a": 13.592, "b": 2.994, "c": 4.718}, "sites": [["Ta", "2e", 0.25, 0, 0.1356], ["Ta", "4i", 0.0835, 0, 0.7415], ["Ru", "4j", 0.0785, 0.5, 0.2409], ["Pt", "2f", 0.25, 0.5, 0.6123]], "relaxed_in": "r²SCAN", "starting_structure": "a calculated one, made by putting other elements into a structure from the Materials Project or the Crystallography Open Database and relaxing it with the learned potential PET-OMat"}, "ground_state": {"method": "r²SCAN", "program": "dft", "energy_above_hull_meV_per_atom": 96, "magnetic_order": "none"}, "notes_on_the_results": {"notes": ["By Löwdin's projections in the DFT code, Pt's d orbitals hold 8.82 electrons, and dxy + dx²−y² − (dxz + dyz)/2 − dz² is −0.04, with z along the axis of Vzz. These counts move charge from anions to cations, so they compare only between sites with like neighbours, and to about 0.03 electron. A positive imbalance makes Vzz more positive, but uneven p orbitals, which aren't counted, often outweigh it.", "The gradient at Pt is what is left of large parts that cancel.", "At Ta1, Ta2 and Ru, a coarser mesh of k-points may change the gradient by up to a quarter, or by 0.04 × 10²¹ V/m² where it is small."]}, "run_times": {"this_property": ["r²SCAN single point with electric field gradients (12 atoms, 960 k-points): 2.7 min on 4 vCPUs (Intel Xeon).", "r²SCAN single point with electric field gradients on a coarser k-mesh as a check (12 atoms, 468 k-points): 1.8 min on 4 vCPUs (Intel Xeon).", "r²SCAN single point (12 atoms, 468 k-points): 85 s on 4 vCPUs (Intel Xeon).", "Together these used 24 vCPU-minutes."]}}